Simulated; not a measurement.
{"formula": "MgH2", "space_group": "Pbcn", "property": "Bader charges", "method": {"name": "r²SCAN, with Bader's analysis of the density", "program": "our DFT code", "known_error": "In our tests on over 100 crystals, our DFT code's and VASP's mean charges of an element differed by 0.01 e in the median, and by about 0.3 e at most, in perchlorates, where our DFT code's match a calculation with all the electrons."}, "notes": ["A Bader charge is not an oxidation state: in a salt it's usually smaller, and in an alloy it also counts how the atoms share the space.", "Our own script averages the atoms' charges, and gives any maximum of the density on a bond between two like atoms of a non-metal or metalloid to those atoms.", "The remaining notes are on the crystal's structure and ground state.", "The gap in r²SCAN is typically 20 to 30% too narrow, by our tests."], "structure": {"cell": {"a": 4.474, "b": 5.402, "c": 4.903}, "sites": [["Mg", "4c", 0, 0.1658, 0.25], ["H", "8d", 0.2281, 0.1099, 0.5804]], "relaxed_in": "r²SCAN", "starting_structure": "a calculated one from the Materials Project"}, "values": {"mean_charges_e": {"Mg": 1.68, "H": -0.84}, "mean_basin_volumes_Å3": {"Mg": 5.8, "H": 11.9}}, "ground_state": {"method": "r²SCAN", "program": "our DFT code", "energy_above_hull_meV_per_atom": 0, "magnetic_order": "none"}, "run_times": {"this_property": ["Our DFT code, r²SCAN single point with Bader charges (12 atoms, 300 k-points): 7 s on 4 vCPUs (AMD EPYC)."]}}